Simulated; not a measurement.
{"material": "Hf0.5Zr0.5O2 with Y on 3.12% of the cation sites and P on 3.12% of the cation sites, stress-free", "series": ["Hf0.5Zr0.5O2 with 1 Y on cation sites and 1 X on cation sites, in a cell of 32 formula units, stress-free: the element X changes", "Hf0.5Zr0.5O2 with 1 X on cation sites and 1 P on cation sites, in a cell of 32 formula units, stress-free: the element X changes", "Fluorite oxides with 1 Y on cation sites and 1 P on cation sites, in a cell of 32 formula units, stress-free: the host changes", "Hf0.5Zr0.5O2 with n Y on cation sites and n P on cation sites, in a cell of 32 formula units, stress-free: the number n changes"], "method": "Plane-wave PAW DFT in our DFT code, with static nuclei, in a neutral periodic cell of 32 formula units, Hf15Zr15YPO64. Structures were searched with the learned potential PET-MAD, which also proposed the steps, and relaxed on r²SCAN+rVV10's forces at the k-point (¼, ¼, ¼). Values in r²SCAN, PBEsol and LDA are each relaxed again in that functional, on its own lattice, and HSE06's are single points on the r²SCAN+rVV10 structures. Energies, gaps and charges are taken on four k-points that include Γ, after a search for lower electronic states, which also tries spin in the main method, and in the others if the gap is narrow. A gap is between the last filled and the first empty level there, a defect's included. The smooth cutoff is centred at 570 eV, or 510 eV in HSE06. The cell's edges are free and its angles held. The polar phase's long axis is a, its polar and spacer layers alternate along b, and its polar axis is c. Space groups are those of the pure oxides. The starting state was tested for a plateau by relaxing its atoms further, towards 0.001 eV/Å, and then its cell if they moved, and any fall of over 0.5 meV per formula unit was kept. The reversed states and any minimum on a route weren't tested so. The cations are in one fixed quasi-random arrangement. Coordinations are Hoppe's effective ones, with their weighted bond lengths. The dopants' and vacancies' sites aren't searched again in the reversed state, so it can differ in energy. Uniform reversal is a climbing elastic band on which the rows of anions along c are held in step, as is the ions' net shift along a and b. The atoms are otherwise free. A barrier is its top over the starting state. That top wasn't tested for a second unstable direction, so a lower way may lie beside it. The polarisation is half the charge that a reversal moves along c, by Berry phases. Those phases, and the images' and the reversed state's energies, are at (¼, ¼, ¼). The steepest slope is the field along c at which the band's own path would run downhill throughout. Nothing is relaxed in a field, so it only estimates the intrinsic coercive field. Real films switch by nuclei and moving walls, at lower fields. The free path holds no atoms, and its barrier depends on the cell's size. It was searched with PET-MAD, on which its way between the saddles rests. The other methods have only the saddle that is highest in the main one.", "known_errors": ["The checks against measurements give mean differences, for r²SCAN+rVV10 unless another method is named. Our marks were set beforehand. A value's is in brackets, and changes between compositions or stresses have to be within 50% of their size, with 80% going the right way.", "The polarisation by the tetragonal route, against spontaneous ones inferred from Y-doped HfO2 films: 12% off on 3 values (mark 20%). This met our marks.", "That polarisation, against √3 times the remanent one of (111) HfO2 films with Ce, Y or Zr: 2.1 times as large on 5 values (mark 20%); the changes are 46% off; 2 of 2 go the right way. This missed our marks. A remanent value counts only the part of a film that is polar and switches.", "The steepest slope of a uniform reversal's energy against its polarisation, on the route where it's least, against the coercive fields along c of (111) HfO2 films with Ce, Y or Zr: 7.7 times as large on 5 values (mark 50%). This missed our marks. Films switch by nuclei and moving walls.", "Barriers have no measured values. Other dopants weren't checked, nor the effects of vacancies or strain.", "VASP's r²SCAN+rVV10 differs by 4% on 22 barriers (of 74 meV per formula unit on average).", "In undoped crystals, on 24 barriers (of 106 meV per formula unit on average), the differences from the RPA are 5% for r²SCAN+rVV10, 7% for r²SCAN, 5% for PBEsol, 9% for LDA and 12% for HSE06.", "The free path is searched twice, the second time harder, and the lower sound one is kept. ", "Our DFT code warns that the Berry phases' mesh is coarse, but 2×2×4 k-points changed 15 polarisations by 0.3% at most.", "Another quasi-random arrangement of the dopants changed 48 uniform barriers by 11% on average, and 37 meV per formula unit at most."], "doubts": ["Some of these results are doubtful; see the notes after them."], "starting_state": {"r²SCAN+rVV10": {"a_b_c_A": [5.266, 5.047, 5.083], "volume_per_cation_site_A3": 33.77, "by_element": {"Y": {"coordination": 6.7, "bond_A": 2.265, "bader_charge_e": 2.25}, "Hf": {"coordination": 6.6, "bond_A": 2.124, "bader_charge_e": 2.73}, "Zr": {"coordination": 6.6, "bond_A": 2.141, "bader_charge_e": 2.69}, "P": {"coordination": 4.0, "bond_A": 1.567, "bader_charge_e": 3.83}, "O": {"coordination": 3.2, "bond_A": 2.097, "bader_charge_e": -1.36}}, "mean_anion_shifts_from_fluorite_A": {"tetragonal_along_a": 0.36, "polar_along_c": 0.257, "antipolar_along_c": 0.294}}, "gap_eV": {"r²SCAN+rVV10": 4.35, "HSE06": 5.49}}, "uniform_reversal": {"by the tetragonal structure": {"motion": "The threefold oxygens go back through their fluorite sites, and the same layers end polar.", "barrier_meV_per_formula_unit": {"r²SCAN+rVV10": 29.8, "HSE06": 31.0}, "polarisation_uC_per_cm2": {"r²SCAN+rVV10": 42.1, "r²SCAN": 40.4, "PBEsol": 43.0, "LDA": 45.0}, "reversed_state's_energy_meV_per_formula_unit": {"r²SCAN+rVV10": -4.6, "r²SCAN": -6.4, "PBEsol": -4.2, "LDA": -3.5}, "no_field": "In r²SCAN+rVV10, r²SCAN, PBEsol and LDA the band takes another way, or is too irregular for one.", "r²SCAN+rVV10": {"tetragonal_minimum": "yes", "note": "A structure on the way lies below both polar states, so they're only metastable against it.", "anions'_mean_travel_against_the_cations_A": 0.458, "effective_charge_of_an_anion_over_that_travel_e": -1.93, "images": {"charge_switched_uC_per_cm2": [0.0, 1.5, 3.1, 3.3, 4.1, 6.6, 9.9, 16.4, 23.8, 30.1, 37.2, 45.5, 54.0, 61.7, 68.4, 74.2, 79.2, 84.1], "energy_meV_per_formula_unit": [0.0, 1.6, 14.4, 29.8, 25.0, 25.4, 28.3, 19.5, 6.6, -5.2, -18.7, -25.8, -20.9, -11.0, -3.6, -1.6, -3.1, -4.6], "largest_force_left_eV_per_A": 0.05}}, "top": {"r²SCAN+rVV10": {"a_b_c_A": [5.275, 5.04, 5.075], "volume_per_cation_site_A3": 33.73, "by_element": {"Y": {"coordination": 6.7, "bond_A": 2.258, "bader_charge_e": 2.25}, "Hf": {"coordination": 6.5, "bond_A": 2.119, "bader_charge_e": 2.73}, "Zr": {"coordination": 6.5, "bond_A": 2.139, "bader_charge_e": 2.69}, "P": {"coordination": 4.0, "bond_A": 1.638, "bader_charge_e": 3.61}, "O": {"coordination": 3.2, "bond_A": 2.1, "bader_charge_e": -1.36}}, "mean_anion_shifts_from_fluorite_A": {"tetragonal_along_a": 0.371, "polar_along_c": 0.238, "antipolar_along_c": 0.256}}, "gap_eV": {"r²SCAN+rVV10": 4.3, "HSE06": 5.41}}}, "with the layers changing roles": {"motion": "The spacer layers turn polar as the polar ones turn into spacers. Halfway is the Pbcn structure, or the tetragonal one where the antipolar shift vanishes.", "barrier_meV_per_formula_unit": {"r²SCAN+rVV10": 99.8, "HSE06": 61.3}, "HSE06_along_the_band": {"about": "The r²SCAN+rVV10 top is image 6, where the start is 0. HSE06 was run on each inner image whose r²SCAN+rVV10 energy over the start is positive and exceeds 80% of HSE06's at that top, and its highest counts as its top. Its own path wasn't relaxed.", "energy_by_image_meV_per_formula_unit": {"2": 27.5, "3": 44.2, "4": 50.6, "5": 49.4, "6": 45.8, "7": 51.7, "8": 60.7, "9": 61.3, "10": 49.2, "11": 31.5}}, "another_way": "In r²SCAN+rVV10 this band keeps an antipolar shift halfway, as the Pbcn structure does. A second band to the same state, begun by the tetragonal structure, has a barrier of 57.2 meV per formula unit. So this route's other values aren't for the lowest way to that state.", "polarisation_uC_per_cm2": {"r²SCAN+rVV10": 47.8, "r²SCAN": 45.9, "PBEsol": 48.7, "LDA": 51.1}, "steepest_slope_as_a_field_there_and_back_MV_per_cm": {"r²SCAN+rVV10": [15.1, 9.6]}, "reversed_state's_energy_meV_per_formula_unit": {"r²SCAN+rVV10": 29.3, "r²SCAN": 26.4, "PBEsol": 26.5, "LDA": 30.5}, "no_field": "In r²SCAN, PBEsol and LDA the band takes another way, or is too irregular for one.", "antipolar_shift_near_halfway_A": {"r²SCAN+rVV10": 0.33, "r²SCAN": 0.11, "PBEsol": 0.1, "LDA": 0.07}, "r²SCAN+rVV10": {"anions'_mean_travel_against_the_cations_A": 0.523, "effective_charge_of_an_anion_over_that_travel_e": -1.93, "images": {"charge_switched_uC_per_cm2": [0.0, 9.0, 19.1, 28.9, 36.8, 42.3, 45.6, 46.2, 51.4, 60.1, 72.1, 85.6, 95.7], "energy_meV_per_formula_unit": [0.0, 13.6, 44.5, 72.7, 90.0, 97.5, 99.9, 98.7, 96.9, 86.4, 63.4, 39.4, 29.3], "largest_force_left_eV_per_A": 0.07}}, "top": {"r²SCAN+rVV10": {"a_b_c_A": [5.617, 4.99, 5.186], "volume_per_cation_site_A3": 36.34, "by_element": {"Y": {"coordination": 5.8, "bond_A": 2.232, "bader_charge_e": 2.26}, "Hf": {"coordination": 5.6, "bond_A": 2.074, "bader_charge_e": 2.73}, "Zr": {"coordination": 5.6, "bond_A": 2.093, "bader_charge_e": 2.7}, "P": {"coordination": 4.0, "bond_A": 1.568, "bader_charge_e": 3.84}, "O": {"coordination": 2.7, "bond_A": 2.051, "bader_charge_e": -1.37}}, "mean_anion_shifts_from_fluorite_A": {"tetragonal_along_a": 0.538, "polar_along_c": 0.014, "antipolar_along_c": 0.358}}, "gap_eV": {"r²SCAN+rVV10": 4.61, "HSE06": 5.74}}}, "across the cation planes": {"motion": "The threefold oxygens go on through a plane of cations, by the Pbcm structure. That moves charge the opposite way to the other two routes.", "barrier_meV_per_formula_unit": {"r²SCAN+rVV10": 155.8, "r²SCAN": 167.8, "PBEsol": 156.7, "LDA": 153.2, "HSE06": 187.7}, "polarisation_uC_per_cm2": {"r²SCAN+rVV10": 74.2, "r²SCAN": 75.4, "PBEsol": 73.7, "LDA": 73.5}, "steepest_slope_as_a_field_there_and_back_MV_per_cm": {"r²SCAN+rVV10": [34.6, 37.5], "r²SCAN": [35.2, 38.1], "PBEsol": [32.5, 35.5], "LDA": [32.3, 35.4]}, "reversed_state's_energy_meV_per_formula_unit": {"r²SCAN+rVV10": 6.0, "r²SCAN": 5.7, "PBEsol": 4.9, "LDA": 4.9}, "r²SCAN+rVV10": {"anions'_mean_travel_against_the_cations_A": 0.761, "effective_charge_of_an_anion_over_that_travel_e": -2.05, "images": {"charge_switched_uC_per_cm2": [0.0, 7.6, 18.8, 30.9, 51.8, 76.6, 100.1, 120.0, 131.1, 141.1, 148.4], "energy_meV_per_formula_unit": [0.0, 10.0, 77.0, 79.2, 128.3, 155.7, 130.1, 81.0, 78.7, 14.7, 6.0], "largest_force_left_eV_per_A": 0.04}}, "top": {"r²SCAN+rVV10": {"a_b_c_A": [5.28, 4.984, 5.012], "volume_per_cation_site_A3": 32.97, "by_element": {"Y": {"coordination": 6.4, "bond_A": 2.26, "bader_charge_e": 2.23}, "Hf": {"coordination": 6.0, "bond_A": 2.103, "bader_charge_e": 2.71}, "Zr": {"coordination": 6.2, "bond_A": 2.133, "bader_charge_e": 2.67}, "P": {"coordination": 3.9, "bond_A": 1.56, "bader_charge_e": 3.85}, "O": {"coordination": 2.9, "bond_A": 2.074, "bader_charge_e": -1.36}}, "mean_anion_shifts_from_fluorite_A": {"tetragonal_along_a": 0.35, "polar_along_c": 0.641, "antipolar_along_c": 0.64}}, "gap_eV": {"r²SCAN+rVV10": 4.09, "HSE06": 5.22}}}}, "easiest_uniform_route": {"r²SCAN+rVV10": "by the tetragonal structure", "HSE06": "by the tetragonal structure", "note": "r²SCAN+rVV10 counts the second band with the layers changing roles. The other methods have only the first bands."}, "lowest_free_path_found": {"search": "PET-MAD relaxed 14 paths, towards 3 reversed states. The one that was kept, by its r²SCAN+rVV10 top, began as the route by the tetragonal structure, taken as a moving front. It has 1 high summit in PET-MAD, of which r²SCAN+rVV10 refined 1. No path began from the second, lower band with the layers changing roles, which might have led to a lower one.", "barrier_meV_per_formula_unit": {"r²SCAN+rVV10": 25.4, "r²SCAN": 26.6, "PBEsol": 19.5, "LDA": 16.6, "HSE06": 27.7}, "note": "Its rows of oxygen are in step at its top, as at a saddle of uniform reversal, though a single atom can lead the motion there. That top is lower than the bands above found.", "PET-MAD": {"deepest_well_on_the_way_under_both_polar_states_meV_per_formula_unit": 19}, "r²SCAN+rVV10": {"barrier_eV_per_cell": 0.81, "rows_of_oxygen_at_the_top": {"under a fifth of the way": 8, "on their way": 0, "over four fifths of the way": 0}}, "top": {"r²SCAN+rVV10": {"a_b_c_A": [5.274, 5.038, 5.071], "volume_per_cation_site_A3": 33.68, "by_element": {"Y": {"coordination": 6.8, "bond_A": 2.257, "bader_charge_e": 2.25}, "Hf": {"coordination": 6.5, "bond_A": 2.121, "bader_charge_e": 2.73}, "Zr": {"coordination": 6.6, "bond_A": 2.141, "bader_charge_e": 2.69}, "P": {"coordination": 4.0, "bond_A": 1.632, "bader_charge_e": 3.62}, "O": {"coordination": 3.2, "bond_A": 2.101, "bader_charge_e": -1.36}}, "mean_anion_shifts_from_fluorite_A": {"tetragonal_along_a": 0.372, "polar_along_c": 0.249, "antipolar_along_c": 0.27}}, "gap_eV": {"r²SCAN+rVV10": 4.32, "HSE06": 5.44}}}, "changes": {"from": "Hf0.5Zr0.5O2, stress-free", "the barrier to uniform reversal by the tetragonal structure, in meV per formula unit": {"r²SCAN+rVV10": -32.4, "HSE06": -28.4, "methods_agree_on_the_sign": "yes"}, "the barrier to uniform reversal with the layers changing roles, in meV per formula unit": {"r²SCAN+rVV10": 1.5, "HSE06": 7.0, "methods_agree_on_the_sign": "too close to tell among these, but there is no value in r²SCAN, PBEsol and LDA"}, "the barrier to uniform reversal across the cation planes, in meV per formula unit": {"r²SCAN+rVV10": 7.6, "r²SCAN": 6.0, "PBEsol": 4.3, "LDA": 4.9, "HSE06": 6.2, "methods_agree_on_the_sign": "yes"}, "the barrier on the lowest free path found, in meV per formula unit": {"r²SCAN+rVV10": -31.4, "r²SCAN": -34.8, "PBEsol": -36.8, "LDA": -39.3, "methods_agree_on_the_sign": "yes", "note": "The two paths lead to different reversed states, by different routes, which the methods can rank differently. The two paths differ in kind, as only one has its rows in step at its top."}, "the polarisation that reverses by the tetragonal structure, in μC/cm²": {"r²SCAN+rVV10": -11.7, "r²SCAN": -11.6, "PBEsol": -11.5, "LDA": -11.7, "methods_agree_on_the_sign": "yes"}, "the polarisation that reverses across the cation planes, in μC/cm²": {"r²SCAN+rVV10": 6.9, "r²SCAN": 6.9, "PBEsol": 6.7, "LDA": 6.8, "methods_agree_on_the_sign": "yes"}}, "r²SCAN+rVV10_structure_at_the_top_by_the_tetragonal_structure": {"cell_A": [[10.55, 0.0, 0.0], [0.0, 10.079, 0.0], [0.0, 0.0, 10.15]], "fractional_positions": {"Y": "0.0134 0.0083 0.0031", "Hf": "0.0171 0.0096 0.5033; 0.9881 0.2413 0.7527; 0.0081 0.5133 0.5024; 0.9828 0.7491 0.2562; 0.2659 0.2395 0.5061; 0.2574 0.7351 0.4872; 0.4890 0.2498 0.2572; 0.4845 0.2406 0.7533; 0.5211 0.5107 0.9960; 0.5220 0.4990 0.5056; 0.4883 0.7464 0.2409; 0.7346 0.0108 0.7519; 0.7687 0.2458 0.0014; 0.7664 0.2405 0.5048; 0.7685 0.7454 0.9965", "Zr": "0.9841 0.2438 0.2566; 0.0203 0.5130 0.0066; 0.9847 0.7440 0.7507; 0.2355 0.0116 0.2511; 0.2379 0.0012 0.7526; 0.2630 0.2455 0.9967; 0.2332 0.5087 0.7475; 0.2702 0.7376 0.0005; 0.5124 0.0103 0.9990; 0.5108 0.0029 0.4965; 0.4823 0.7407 0.7412; 0.7360 0.0137 0.2461; 0.7356 0.5112 0.2504; 0.7390 0.5089 0.7525; 0.7588 0.7490 0.5024", "P": "0.2191 0.4828 0.2699", "O": "0.1376 0.1579 0.1349; 0.1140 0.1497 0.3837; 0.1366 0.1422 0.6284; 0.1222 0.1534 0.8745; 0.0806 0.4269 0.2084; 0.1851 0.4167 0.4161; 0.0690 0.4056 0.6691; 0.1826 0.4139 0.9301; 0.1590 0.6269 0.1323; 0.0962 0.6506 0.3826; 0.1347 0.6430 0.6224; 0.1136 0.6440 0.8757; 0.0756 0.9063 0.1886; 0.1797 0.9108 0.4310; 0.0656 0.9106 0.6775; 0.1858 0.9035 0.9221; 0.3865 0.1310 0.1290; 0.3626 0.1100 0.3782; 0.3862 0.1093 0.6253; 0.3652 0.1109 0.8761; 0.3071 0.3811 0.1974; 0.4293 0.3408 0.4363; 0.3167 0.3405 0.6830; 0.4310 0.3459 0.9318; 0.4118 0.6340 0.1013; 0.3179 0.5934 0.3322; 0.3817 0.6049 0.6032; 0.3667 0.6074 0.8621; 0.3265 0.8586 0.1657; 0.4229 0.8336 0.4176; 0.3169 0.8399 0.6643; 0.4316 0.8510 0.9097; 0.6361 0.1527 0.1283; 0.6111 0.1445 0.3775; 0.6347 0.1437 0.6274; 0.6124 0.1462 0.8774; 0.5666 0.4115 0.1741; 0.6795 0.4013 0.4222; 0.5685 0.4073 0.6799; 0.6843 0.4093 0.9260; 0.6479 0.6465 0.1266; 0.5962 0.6361 0.3733; 0.6352 0.6393 0.6235; 0.6166 0.6483 0.8730; 0.5708 0.9113 0.1694; 0.6723 0.9046 0.4141; 0.5705 0.9051 0.6658; 0.6797 0.9118 0.9229; 0.8800 0.1202 0.1329; 0.8641 0.1118 0.3793; 0.8866 0.1088 0.6276; 0.8588 0.1172 0.8726; 0.8307 0.3589 0.1675; 0.9273 0.3485 0.4268; 0.8199 0.3445 0.6748; 0.9383 0.3452 0.9277; 0.8950 0.6186 0.1292; 0.8529 0.6136 0.3807; 0.8845 0.6095 0.6282; 0.8658 0.6029 0.8807; 0.8231 0.8546 0.1660; 0.9230 0.8522 0.4242; 0.8158 0.8469 0.6721; 0.9237 0.8394 0.9147"}}, "notes_on_the_results": {"doubts": ["The free path reaches the same state as the route by the tetragonal structure over a lower top whose rows are also in step, so that band's barrier may be only an upper bound. The rest of the free path needn't be uniform, though.", "In r²SCAN the band with the layers changing roles settled on another way than in r²SCAN+rVV10, so its top (54.4 meV per formula unit) isn't counted as this route's barrier.", "In PBEsol the band with the layers changing roles settled on another way than in r²SCAN+rVV10, so its top (52.1 meV per formula unit) isn't counted as this route's barrier.", "In LDA the band with the layers changing roles settled on another way than in r²SCAN+rVV10, so its top (52.1 meV per formula unit) isn't counted as this route's barrier.", "In r²SCAN+rVV10 the band with the layers changing roles turns sharply at its highest image, which thus wasn't climbing when the band ended. So that barrier is only that image's height, and may be no saddle's."]}, "run_times": ["tighter r²SCAN+rVV10 relaxations of the phases in our DFT code, 12 runs (96 atoms): 57 to 90 s each on 8 vCPUs (AMD EPYC 9755).", "one route's r²SCAN+rVV10 relaxations and elastic bands in our DFT code, with starts and steps from PET-MAD, 4 runs (96 atoms): 784 to 3,907 s each on 8 vCPUs (AMD EPYC 9755).", "a search for paths with PET-MAD, and its r²SCAN+rVV10 saddles in our DFT code, 2 runs (96 atoms): 1,158 to 1,989 s each on 16 vCPUs (AMD EPYC 9755, Intel Xeon Platinum 8488C).", "r²SCAN+rVV10 single points in our DFT code, with a search for lower electronic states and Bader charges (96 atoms): 2,576 s on 8 vCPUs (AMD EPYC 9755).", "the phases, bands and saddle relaxed again in r²SCAN, in our DFT code, with steps from PET-MAD (96 atoms): 3,707 s on 8 vCPUs (AMD EPYC 9755).", "tighter r²SCAN relaxations of the phases in our DFT code (96 atoms): 344 s on 8 vCPUs (AMD EPYC 9755).", "r²SCAN single points in our DFT code, with a search for lower electronic states (96 atoms): 779 s on 8 vCPUs (AMD EPYC 9755).", "the phases, bands and saddle relaxed again in PBEsol, in our DFT code, with steps from PET-MAD (96 atoms): 2,907 s on 8 vCPUs (AMD EPYC 9755).", "tighter PBEsol relaxations of the phases in our DFT code (96 atoms): 182 s on 8 vCPUs (AMD EPYC 9755).", "PBEsol single points in our DFT code, with a search for lower electronic states (96 atoms): 220 s on 8 vCPUs (AMD EPYC 9755).", "the phases, bands and saddle relaxed again in LDA, in our DFT code, with steps from PET-MAD (96 atoms): 2,575 s on 8 vCPUs (AMD EPYC 9755).", "tighter LDA relaxations of the phases in our DFT code (96 atoms): 204 s on 8 vCPUs (AMD EPYC 9755).", "LDA single points in our DFT code, with a search for lower electronic states (96 atoms): 213 s on 8 vCPUs (AMD EPYC 9755).", "HSE06 single points in our DFT code, with a search for lower electronic states, 2 runs (96 atoms): 68 to 85 s each on one H100.", "r²SCAN+rVV10 single points in our DFT code, with a search for lower electronic states and Berry phases (96 atoms): 2,691 s on 8 vCPUs (AMD EPYC 9755).", "r²SCAN single points in our DFT code, with a search for lower electronic states and Berry phases (96 atoms): 2,685 s on 8 vCPUs (AMD EPYC 9755).", "PBEsol single points in our DFT code, with a search for lower electronic states and Berry phases (96 atoms): 822 s on 8 vCPUs (AMD EPYC 9755).", "LDA single points in our DFT code, with a search for lower electronic states and Berry phases (96 atoms): 669 s on 8 vCPUs (AMD EPYC 9755).", "r²SCAN+rVV10 single points in our DFT code, with a search for lower electronic states, 3 runs (96 atoms): 235 to 267 s each on 8 vCPUs (AMD EPYC 9755)."]}